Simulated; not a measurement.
{"formula": "Pd6CuSb", "space_group": "C2/m", "property": "relaxed structure and formation energy", "method": {"name": "r²SCAN", "program": "dft", "known_error": "On alloys and other crystals with few anions or none in our tests, it missed measured formation enthalpies by 0.05 eV per atom and volumes by 1.5% on average. Its competing phases and elements may have used any of our builds. Put on one zero, their energies agreed within 0.13 meV per atom in nine of ten, but about one magnetic run in fifty ended in another state."}, "notes": ["A learned potential took the relaxation's first steps, and DFT finished it. No distortion of lower symmetry was looked for, except any that an order of spins or orbitals brings, so the crystal may be unstable against one.", "The values with spin–orbit coupling rest on a further run, with no atom moved. All the others leave it out.", "The hull is built from a list of measured and predicted phases of these elements, in the same method. Most of those were relaxed by a learned potential and then loosely by DFT, which in a few left the potential's cell as it was.", "In our tests the cohesive energies of 22 transition metals missed by 0.4 eV per atom on average, and a compound carries its elements' errors in proportion.", "The states at the Fermi level are averaged over about 0.1 eV.", "A label such as Pd1 counts that element's sites, in the structure's order.", "The formation energy is relative to fcc Pd (ferromagnetic in r²SCAN, unlike the real metal; the moments lower that metal by about 10 meV per Pd atom), fcc Cu and rhombohedral Sb.", "Our list of phases has no other structure of this formula, so none was compared."], "structure": {"cell": {"a": 8.469, "b": 4.088, "c": 7.935, "beta": 117.98}, "sites": [["Pd", "4i", 0.2419, 0, 0.8758], ["Pd", "4i", 0.251, 0, 0.3707], ["Pd", "4i", 0.4971, 0, 0.764], ["Cu", "2a", 0, 0, 0], ["Sb", "2c", 0, 0, 0.5]], "relaxed_in": "r²SCAN", "before_relaxation": {"source": "a calculated one from the Alexandria database", "space_group": "C2/m", "cell": {"a": 8.562, "b": 4.126, "c": 8.045, "beta": 118.1}, "sites": [["Pd", "4i", 0.2417, 0, 0.8749], ["Pd", "4i", 0.2521, 0, 0.3718], ["Pd", "4i", 0.4971, 0, 0.7642], ["Cu", "2a", 0, 0, 0], ["Sb", "2c", 0, 0, 0.5]]}}, "values": {"formation_energy_eV_per_atom": -0.249, "energy_above_hull_meV_per_atom": 18, "cohesive_energy_eV_per_atom": 4.13, "band_gap_eV": 0.0, "states_at_fermi_level_per_eV_per_atom": 0.41, "unenhanced_sommerfeld_coefficient_mJ_per_K2_per_mol_of_atoms": 0.96, "density_g_per_cm3": 11.28, "volume_Å3_per_atom": 15.16, "magnetic_order": "none", "formation_energy_with_spin_orbit_eV_per_atom": -0.244, "band_gap_with_spin_orbit_eV": 0.0, "states_at_fermi_level_with_spin_orbit_per_eV_per_atom": 0.42, "dimensions_of_bonding": 3, "is_polar": false, "nearest_neighbours_Å": {"Pd–Cu": 2.66, "Pd–Pd": 2.67, "Pd–Sb": 2.71}, "neighbours": {"Pd1": "3 Cu (1 at 2.66 and 2 at 2.81 Å), 8 Pd at 2.67 to 2.85 Å and 1 Sb at 2.71 Å [cuboctahedron]", "Pd2": "1 Cu at 2.70 Å, 3 Sb (1 at 2.76 and 2 at 2.77 Å) and 8 Pd at 2.76 to 2.90 Å [cuboctahedron]", "Pd3": "8 Pd at 2.67 to 2.82 Å, 2 Cu at 2.76 Å and 2 Sb at 2.93 Å [cuboctahedron]", "Cu": "12 Pd at 2.66 to 2.81 Å [cuboctahedron]", "Sb": "12 Pd at 2.71 to 2.93 Å [cuboctahedron]"}, "shortest_distances_of_other_pairs_Å": {"Cu–Sb": 3.97}, "lowest_mixture_of_other_formulas": [{"formula": "Pd5Sb", "space_group": "C2/m", "share_of_atoms": 0.75, "formation_energy_eV_per_atom": -0.315, "structure_is_by_analogy": true}, {"formula": "PdCu", "space_group": "Pm-3m", "share_of_atoms": 0.25, "formation_energy_eV_per_atom": -0.124, "structure_is_from": "the Materials Project"}], "energy_above_that_mixture_meV_per_atom": 18}, "notes_on_the_results": {"notes": ["The relaxed crystal is itself among the listed phases, one from Alexandria.", "No lower state came from starting with parallel spins."]}, "run_times": {"relaxation_and_ground_state": ["The learned potential PET-MAD, first guess at the structure, which DFT may not use (8 atoms): 9 s on 4 vCPUs (AMD EPYC).", "r²SCAN single point, 2 runs (8 atoms): 12 s (324 k-points, light settings) and 15 s (81 k-points, spin-polarised) on 4 vCPUs (AMD EPYC).", "r²SCAN single point, 3 runs (8 atoms): from 9 s (324 k-points, spin-polarised, light settings) to 10 s (720 k-points) on 16 vCPUs (AMD EPYC), summing to 29 s.", "r²SCAN relaxation (8 atoms, 324 k-points, 5 steps): 11 s on 16 vCPUs (AMD EPYC).", "r²SCAN single point with band energies (8 atoms, 400 k-points, bands at 505 k-points): 14 s on 16 vCPUs (AMD EPYC).", "r²SCAN single point with density of states (8 atoms, 192 k-points, 1,536-point k-mesh for the density of states): 10 s on 16 vCPUs (AMD EPYC).", "r²SCAN+SOC single point with density of states (8 atoms, 192 k-points, 1,536-point k-mesh for the density of states): 41 s on 16 vCPUs (AMD EPYC).", "Together these used 30 vCPU-minutes."]}}